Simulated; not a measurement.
{"formula": "RbIn(SeO3)2", "space_group": "Pnma", "property": "phonon spectrum", "method": {"name": "harmonic phonons by finite displacements in r²SCAN", "program": "The DFT code for the forces and phonopy 4.13 for the interpolation, with our own scripts for the force constants and sums", "known_error": "In our tests of r²SCAN on insulators without moments, the highest optical frequency at Γ, without any longitudinal shift, was typically 1.3% from the measured one (91 crystals) and the entropy at 298 K 1.2% (62), with nine in ten within about 6 and 4%, but one soft polar mode was 30% too low."}, "notes": ["The force constants are from frozen waves at 8 distinct wavevectors, on a superlattice that is at least 11 Å across.", "The LO–TO splitting is from Born charges and ε∞ found by perturbation theory with r²SCAN.", "The optical frequencies at Γ are without the shift of the longitudinal modes.", "The sums over the modes are given whether or not the crystal survives to each temperature, and leave out anharmonicity and thermal expansion.", "An instability between the calculated wavevectors could be missed, as could a weak one to a uniform strain.", "The Debye temperature is that of a Debye spectrum with the same mean frequency, and can lie far from the usual one, which rests on the sound waves.", "The dispersion's lines are in the reciprocal axes of the conventional cell, and run from Γ up to the wave that doubles the primitive cell. A point with * is interpolated, which is least sure for the lowest branches, and can make a real mode imaginary. At ζ = 0 the longitudinal modes have their shift for that direction. Only the lowest and the highest modes are listed, and … stands for the rest.", "Wavevectors q are in the reciprocal axes of the conventional cell.", "The remaining notes are on the crystal's structure and ground state.", "The gap in r²SCAN is typically 20 to 30% too narrow, by our tests."], "structure": {"cell": {"a": 15.894, "b": 5.589, "c": 7.713}, "sites": [["Rb", "4c", 0.1102, 0.25, 0.079], ["In", "4c", 0.3713, 0.25, 0.1851], ["Se", "4c", 0.022, 0.25, 0.6191], ["Se", "4c", 0.2286, 0.25, 0.4985], ["O", "4c", 0.3334, 0.25, 0.4529], ["O", "4c", 0.4165, 0.25, 0.9181], ["O", "8d", 0.033, 0.0143, 0.7574], ["O", "8d", 0.2243, 0.0148, 0.6385]], "relaxed_in": "r²SCAN", "starting_structure": "a measured one from the Crystallography Open Database"}, "values": {"has_imaginary_modes": false, "highest_frequency_cm-1": 850, "optical_frequencies_at_gamma_cm-1": [38, 42, 50, 53, 54, 54, 61, 64, 65, 69, 71, 71, 72, 75, 76, 76, 80, 81, 81, 84, 84, 87, 92, 93, 94, 101, 101, 108, 116, 117, 118, 118, 120, 122, 132, 139, 141, 144, 146, 151, 152, 156, 160, 163, 163, 169, 171, 172, 177, 181, 181, 190, 196, 224, 227, 227, 231, 242, 248, 262, 266, 271, 271, 274, 287, 287, 307, 318, 318, 373, 379, 379, 382, 382, 385, 385, 395, 396, 403, 414, 414, 415, 415, 422, 423, 512, 512, 521, 522, 525, 529, 532, 540, 690, 692, 693, 694, 697, 710, 712, 718, 718, 720, 722, 725, 743, 791, 797, 800, 810, 810, 812, 816, 841, 842, 845, 846], "highest_longitudinal_frequency_at_gamma_cm-1": 850, "frequencies_at_zone_boundary_cm-1": {"q = (1/2, 0, 0)": [23, 23, 24, 24, 41, 41, 46, 46, 61, 61, 65, 65, 70, 70, 71, 71, 77, 77, 78, 78, 84, 84, 87, 87, 92, 92, 94, 94, 102, 102, 106, 106, 113, 113, 125, 125, 126, 126, 141, 141, 144, 144, 156, 156, 159, 159, 162, 162, 169, 169, 175, 175, 182, 182, 193, 193, 224, 224, 230, 230, 244, 244, 264, 264, 273, 273, 287, 287, 304, 304, 319, 319, 375, 375, 380, 380, 384, 384, 390, 390, 403, 403, 414, 414, 415, 415, 423, 423, 512, 512, 524, 524, 529, 529, 538, 538, 691, 691, 695, 695, 700, 700, 714, 714, 721, 721, 736, 736, 787, 787, 799, 799, 810, 810, 816, 816, 841, 841, 846, 846], "q = (1/2, 0, 1/2)": [32, 32, 32, 32, 45, 45, 48, 48, 62, 62, 63, 63, 65, 65, 74, 74, 76, 76, 78, 78, 84, 84, 88, 88, 91, 91, 102, 102, 102, 102, 109, 109, 113, 113, 113, 113, 122, 122, 146, 146, 147, 147, 155, 155, 157, 157, 168, 168, 171, 171, 173, 173, 184, 184, 186, 186, 226, 226, 229, 229, 245, 245, 262, 262, 271, 271, 273, 273, 306, 306, 313, 313, 380, 380, 380, 380, 384, 384, 385, 385, 400, 400, 414, 414, 415, 415, 423, 423, 511, 511, 524, 524, 530, 530, 548, 548, 693, 693, 694, 694, 716, 716, 717, 717, 718, 718, 723, 723, 764, 764, 801, 801, 812, 812, 813, 813, 844, 844, 849, 849], "q = (0, 0, 1/2)": [32, 32, 36, 36, 49, 49, 50, 50, 53, 53, 60, 60, 71, 71, 73, 73, 75, 75, 76, 76, 85, 85, 88, 88, 92, 92, 98, 98, 104, 104, 111, 111, 113, 113, 116, 116, 120, 120, 140, 140, 147, 147, 155, 155, 160, 160, 170, 170, 171, 171, 173, 173, 182, 182, 187, 187, 226, 226, 229, 229, 245, 245, 263, 263, 268, 268, 277, 277, 304, 304, 316, 316, 379, 379, 380, 380, 384, 384, 388, 388, 398, 398, 414, 414, 415, 415, 423, 423, 512, 512, 524, 524, 529, 529, 549, 549, 693, 693, 694, 694, 710, 710, 716, 716, 718, 718, 733, 733, 761, 761, 802, 802, 811, 811, 813, 813, 844, 844, 849, 849], "q = (0, 1/2, 1/2)": [46, 46, 53, 53, 62, 62, 67, 67, 68, 68, 70, 70, 79, 79, 82, 82, 85, 85, 89, 89, 93, 93, 97, 97, 104, 104, 111, 111, 113, 113, 115, 115, 124, 124, 128, 128, 135, 135, 139, 139, 146, 146, 149, 149, 168, 168, 169, 169, 174, 174, 175, 175, 188, 188, 190, 190, 244, 244, 245, 245, 253, 253, 258, 258, 275, 275, 281, 281, 296, 296, 302, 302, 368, 368, 376, 376, 387, 387, 396, 396, 411, 411, 415, 415, 420, 420, 425, 425, 505, 505, 514, 514, 524, 524, 529, 529, 692, 692, 701, 701, 717, 717, 724, 724, 744, 744, 748, 748, 798, 798, 801, 801, 823, 823, 828, 828, 830, 830, 831, 831], "q = (1/2, 1/2, 1/2)": [49, 49, 49, 49, 66, 66, 66, 66, 70, 70, 70, 70, 78, 78, 78, 78, 87, 87, 87, 87, 96, 96, 96, 96, 105, 105, 105, 105, 117, 117, 117, 117, 128, 128, 128, 128, 136, 136, 136, 136, 146, 146, 146, 146, 168, 168, 168, 168, 175, 175, 175, 175, 189, 189, 189, 189, 245, 245, 245, 245, 255, 255, 255, 255, 279, 279, 279, 279, 299, 299, 299, 299, 372, 372, 372, 372, 393, 393, 393, 393, 413, 413, 413, 413, 423, 423, 423, 423, 509, 509, 509, 509, 527, 527, 527, 527, 696, 696, 696, 696, 721, 721, 721, 721, 746, 746, 746, 746, 799, 799, 799, 799, 826, 826, 826, 826, 830, 830, 830, 830], "q = (0, 1/2, 0)": [54, 54, 59, 59, 60, 60, 65, 65, 69, 69, 74, 74, 77, 77, 78, 78, 80, 80, 88, 88, 95, 95, 96, 96, 102, 102, 107, 107, 110, 110, 116, 116, 129, 129, 130, 130, 132, 132, 137, 137, 149, 149, 151, 151, 168, 168, 168, 168, 175, 175, 180, 180, 188, 188, 191, 191, 239, 239, 250, 250, 253, 253, 256, 256, 276, 276, 279, 279, 293, 293, 300, 300, 370, 370, 379, 379, 392, 392, 398, 398, 413, 413, 415, 415, 419, 419, 420, 420, 510, 510, 513, 513, 523, 523, 525, 525, 694, 694, 704, 704, 717, 717, 723, 723, 745, 745, 752, 752, 799, 799, 801, 801, 825, 825, 827, 827, 831, 831, 834, 834], "q = (1/2, 1/2, 0)": [55, 55, 55, 55, 64, 64, 64, 64, 70, 70, 70, 70, 79, 79, 79, 79, 84, 84, 84, 84, 95, 95, 95, 95, 104, 104, 104, 104, 111, 111, 111, 111, 130, 130, 130, 130, 136, 136, 136, 136, 149, 149, 149, 149, 168, 168, 168, 168, 178, 178, 178, 178, 190, 190, 190, 190, 244, 244, 244, 244, 254, 254, 254, 254, 278, 278, 278, 278, 296, 296, 296, 296, 374, 374, 374, 374, 395, 395, 395, 395, 415, 415, 415, 415, 419, 419, 419, 419, 512, 512, 512, 512, 524, 524, 524, 524, 698, 698, 698, 698, 721, 721, 721, 721, 749, 749, 749, 749, 800, 800, 800, 800, 827, 827, 827, 827, 832, 832, 832, 832]}, "dispersion_cm-1": {"(ζ, 0, 0)": {"ζ = 0": [0, 0, 0, 38, 42, 51, 53, 54, 54, 61, 64, 65, 69, 71, 71, 72, 75, "…", 816, 841, 842, 846, 846], "ζ = 1/4*": [12, 13, 18, 34, 42, 42, 51, 55, 56, 62, 65, 65, 67, 68, 72, "…", 816, 841, 842, 846, 846], "ζ = 1/2": [23, 23, 24, 24, 41, 41, 46, 46, 61, 61, 65, 65, 70, 70, 71, 71, 77, 77, 78, 78, 84, 84, 87, 87, 93, 93, 94, 94, 102, 102, "…", 799, 799, 810, 810, 816, 816, 841, 841, 846, 846]}, "(0, ζ, 0)": {"ζ = 0": [0, 0, 0, 38, 42, 51, 53, 54, 54, 61, 65, 67, 69, 71, 71, 74, 75, "…", 823, 841, 842, 845, 846], "ζ = 1/4*": [30, 36, 53, 53, 54, 55, 62, 65, 65, 67, 70, 74, 74, 76, 78, 79, 80, "…", 826, 838, 839, 841, 842], "ζ = 1/2": [54, 54, 59, 59, 60, 60, 65, 65, 69, 69, 74, 74, 77, 77, 78, 78, 80, 80, 88, 88, 95, 95, 96, 96, 102, 102, 107, 107, 110, 110, "…", 801, 801, 825, 825, 827, 827, 831, 831, 834, 834]}, "(0, 0, ζ)": {"ζ = 0": [0, 0, 0, 38, 42, 51, 53, 54, 54, 61, 64, 65, 70, 71, 71, 72, 75, "…", 816, 842, 845, 846, 850], "ζ = 1/4*": [20, 26, 28, 37, 43, 45, 50, 50, 53, 60, 60, 67, 69, 70, 72, "…", 815, 843, 845, 848, 850], "ζ = 1/2": [32, 32, 36, 36, 49, 49, 50, 50, 53, 53, 60, 60, 71, 71, 73, 73, 75, 75, 76, 76, 85, 85, 89, 89, 92, 92, 98, 98, 104, 104, "…", 802, 802, 811, 811, 813, 813, 844, 844, 849, 849]}}, "density_of_states": {"bin_width_cm-1": 50, "percent_of_modes": [3, 18, 14, 11, 4, 8, 2, 7, 6, 0, 7, 0, 0, 2, 8, 2, 9]}, "mean_frequency_cm-1": 329, "mean_frequency_by_element_cm-1": {"Rb": 74, "In": 167, "Se": 253, "O": 424}, "debye_temperature_of_the_mean_frequency_K": 631, "widest_gap_cm-1": 141, "branch_groups": [{"branches": 56, "range_cm-1": [0, 196], "kinetic_energy_percent": {"Se": 31, "O": 30, "Rb": 21, "In": 18}}, {"branches": 16, "range_cm-1": [224, 320], "kinetic_energy_percent": {"O": 90}}, {"branches": 16, "range_cm-1": [368, 425], "kinetic_energy_percent": {"O": 86}}, {"branches": 8, "range_cm-1": [505, 549], "kinetic_energy_percent": {"O": 81, "Se": 16}}, {"branches": 24, "range_cm-1": [690, 850], "kinetic_energy_percent": {"O": 85, "Se": 15}}], "zero_point_energy_meV_per_atom": 61.2, "vibrational_free_energy_meV_per_atom": {"50 K": 61, "100 K": 57, "200 K": 43, "298 K": 21, "600 K": -85, "1000 K": -280}, "vibrational_entropy_J_per_K_mol_atoms": {"50 K": 3.2, "100 K": 9.0, "200 K": 18.4, "298 K": 25.5, "600 K": 40.6, "1000 K": 52.7}, "isochoric_heat_capacity_J_per_K_mol_atoms": {"50 K": 5.8, "100 K": 10.8, "200 K": 16.4, "298 K": 19.5, "600 K": 23.1, "1000 K": 24.2}, "isochoric_specific_heat_at_298_K_J_per_g_K": 0.429, "mean_on_site_force_constant_N_per_m": {"Rb": 31, "In": 260, "Se": 565, "O": 228}, "rms_displacement_along_one_axis_at_298_K_Å": {"Rb": 0.141, "In": 0.092, "Se": 0.098, "O": 0.127}, "rms_displacement_along_one_axis_at_0_K_Å": {"Rb": 0.054, "In": 0.036, "Se": 0.041, "O": 0.066}, "rms_displacement_by_axis_at_298_K_Å": {"Rb": {"a": 0.129, "b": 0.145, "c": 0.149}, "In": {"a": 0.09, "b": 0.079, "c": 0.104}, "Se": {"a": 0.094, "b": 0.093, "c": 0.105}, "O": {"a": 0.119, "b": 0.126, "c": 0.137}}}, "ground_state": {"method": "r²SCAN", "program": "dft", "energy_above_hull_meV_per_atom": 0, "magnetic_order": "none"}, "notes_on_the_results": {"notes": ["The zone's boundary is listed only where a wave doubles the cell. The softest mode there has 34% of its kinetic energy on Se, 25% on In, 23% on O and 19% on Rb, and moves the atoms mostly along b. O moves furthest."]}, "run_times": {"this_property": ["r²SCAN single point, 151 runs: from 18 s (40 atoms, 32 k-points) to 64 s (80 atoms, 16 k-points) on 16 vCPUs, summing to 1.8 h.", "r²SCAN DFPT permittivity and Born charges with their ground state (40 atoms, 12 k-points, further k-points of its own for the field's response): 48 s on 16 vCPUs (AMD EPYC).", "phonopy, phonon spectrum and thermal properties from given force constants (40 atoms): 8 s on 4 vCPUs (AMD EPYC).", "phonopy, phonon density of states from given force constants (40 atoms): 3 s on 4 vCPUs (AMD EPYC).", "phonopy, phonon dispersion from given force constants (40 atoms): 2 s on 4 vCPUs (AMD EPYC).", "Together these used 28 vCPU-hours."]}}